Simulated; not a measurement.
{"formula": "Ce2Ru3Ge5", "space_group": "Ibam", "property": "orbital make-up of the electronic states", "method": {"name": "r²SCAN, with Löwdin's projections of the states", "program": "our DFT code", "known_error": "In our tests on 61 crystals, our DFT code and VASP agreed within 0.05 eV on a centre and 1 point on a share nine times in ten, but another choice of orbitals often changes a share by 10 to 60% of itself, and typically moves a centre by 0.1 eV, or by 0.3 for an early metal's d and 0.7 for a metal's p."}, "notes": ["Our DFT code projects the states on free atoms' orbitals, made orthogonal by Löwdin's method, and our own script averages over energy, so counts and shares are approximate.", "A shell's centre is the mean energy of the middle 80% of its filled states, over all its element's atoms, and its marks are the means around their 10% and 90% points. Its count includes its share of the bonds, so a formally empty shell has one too.", "Energies are from the Fermi level, and states are counted down to −12 eV, or −17 for Ce 5d, Ge 4s and Ge 4p. A shell may have gaps between its marks, so its centre is a mean and needn't be a level. Weight in a distant band can pull a mark far out, and the centre too.", "Densities of states are of both spins, and are converged to about 5%, except beside narrow peaks and in dips. Those at the Fermi level are averaged over about 0.1 eV, so beside a steep edge they take in its tail.", "The rest of the states lies in shells that aren't named, such as most elements' outer s, or in no orbital, as between the atoms. Most metals' empty p shells aren't projected on, so their neighbours' counts and shares take in part of that weight.", "The d shell of Ce is wide enough to take in part of the neighbours' states, so its weight in the filled states and at the Fermi level can be too high.", "These states are calculated without spin–orbit coupling, which would split Ce 4f.", "The remaining notes are on the crystal's structure and ground state.", "r²SCAN leaves the 4f electron of trivalent Ce at the Fermi level, which can make an insulator a metal. A partly filled 4f shell has several states in r²SCAN, and a calculation can end in one that is up to 0.1 eV per atom above the lowest.", "r²SCAN can give a metal moments that are too large, or that the real one lacks, and can choose the wrong order."], "caution": "The crystal's structure or ground state is in some doubt; see the notes after the results.", "values": {"filled_shells": {"Ce 5d": {"electrons_per_atom": 2.3, "centre_eV": -2.88, "lower_mark_eV": -8.3, "upper_mark_eV": -0.6}, "Ce 4f": {"electrons_per_atom": 1.1, "centre_eV": -0.41, "lower_mark_eV": -2.1, "upper_mark_eV": -0.1}, "Ru 4d": {"electrons_per_atom": 7.4, "centre_eV": -2.45, "lower_mark_eV": -4.9, "upper_mark_eV": -0.9}, "Ge 4s": {"electrons_per_atom": 1.3, "centre_eV": -9.01, "lower_mark_eV": -11.2, "upper_mark_eV": -4.9}, "Ge 4p": {"electrons_per_atom": 2.6, "centre_eV": -3.46, "lower_mark_eV": -6.9, "upper_mark_eV": -1.1}}, "states_at_the_fermi_level_per_eV_per_atom": 0.6, "mean_states_per_eV_per_atom_in_ranges_from_the_fermi_level": {"−1.5 to 0 eV": 0.79, "−0.3 to 0 eV": 0.76, "0 to 0.3 eV": 0.62, "0 to 1.5 eV": 1.47}, "shares_at_the_fermi_level_percent": {"Ce 4f": 54, "Ru 4d": 21, "Ge 4p": 14, "Ce 5d": 8, "Ge 4s": 1, "the rest": 2}, "states_at_the_fermi_level_per_eV_per_atom_of_its_element": {"Ce 5d": 0.23, "Ce 4f": 1.62, "Ru 4d": 0.43, "Ge 4s": 0.013, "Ge 4p": 0.17}}, "structure": {"cell": {"a": 9.968, "b": 12.425, "c": 5.878}, "sites": [["Ce", "8j", 0.23, 0.3637, 0], ["Ru", "4a", 0, 0, 0.25], ["Ru", "8j", 0.0957, 0.646, 0], ["Ge", "4b", 0.5, 0, 0.25], ["Ge", "8g", 0, 0.2108, 0.25], ["Ge", "8j", 0.1685, 0.0918, 0]], "relaxed_in": "r²SCAN", "starting_structure": "a calculated one from the Open Quantum Materials Database"}, "ground_state": {"method": "r²SCAN", "program": "our DFT code", "energy_above_hull_meV_per_atom": 0, "magnetic_order": "antiferromagnetic"}, "notes_on_the_results": {"notes": ["Within 1.5 eV of the Fermi level the density of states, per eV and atom and averaged over about 0.1 eV, is highest (4.21) at the upper end of that range. Within 1.5 eV of the Fermi level it is lowest (0.55) at −0.60 eV.", "The remaining notes are on the crystal's structure and ground state.", "Learned potentials relaxed some other structures of this formula and put them higher, and DFT didn't calculate them, so one may still be lower."]}, "run_times": {"this_property": ["Our DFT code, r²SCAN single point with density of states (40 atoms, 72 k-points, 462-point k-mesh for the density of states, spin-polarised): 11 min on 32 vCPUs (Intel Xeon)."]}}